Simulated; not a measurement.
{"formula": "Sc5Ru3", "space_group": "P4/mmm", "property": "optical response and colour of a metal", "method": {"name": "r²SCAN", "program": "dft", "known_error": "In our tests on 21 metals, its reflectance near 633 nm missed the measured one by 4 percentage points in the median, but by 19 to 28 in copper, TiN and AuAl₂, and in an earlier test by 38 in VN."}, "notes": ["The spectrum is that of independent particles, without local fields or spin–orbit coupling. The free electrons' damping isn't calculated, but taken as 0.1 eV. The transitions between bands are smeared by 0.1 eV, and their lifetimes, which would smooth peaks and dips, are left out.", "A reflectance is a flat surface's at normal incidence, and the colour is that of its mirror reflection in daylight. They and ε are means over polarisations. The film is free-standing and has that mean ε, and the sunlight is AM1.5G. The sphere is far smaller than the wavelength, and a value for a range is a mean over photon energy. The dip is the lowest clear local minimum from 390 to 750 nm, and its place is only rough.", "The lowest plasmon is taken as the first energy at which ε₁ rises through zero with an ε₂ under 2, or under 5 if that zero is sharp. The strongest peak of energy loss can lie far higher. Over 8 eV ε₁ often grazes zero, so the plasmon can be many eV wide, and another zero could have counted. Its energy hasn't been tested against measurement."], "structure": {"cell": {"a": 3.236, "c": 14.445}, "sites": [["Sc", "1a", 0, 0, 0], ["Sc", "2g", 0, 0, 0.2124], ["Sc", "2h", 0.5, 0.5, 0.3951], ["Ru", "1b", 0, 0, 0.5], ["Ru", "2h", 0.5, 0.5, 0.1148]], "relaxed_in": "r²SCAN", "starting_structure": "a calculated one from the Alexandria database"}, "values": {"unscreened_plasma_energy_of_free_electrons_eV": 3.59, "least_unscreened_plasma_energy_over_polarisations_eV": 3.37, "polarisation_of_plasmon_and_onset": "along c", "lowest_plasmon_eV": 12.52, "interband_onset_eV": null, "reflectance_percent": {"450 nm": 41, "550 nm": 45, "633 nm": 51, "650 nm": 53}, "permittivity_at_633_nm": {"ε1": 0.14, "ε2": 17}, "dip_in_reflectance": {"wavelength_nm": 500, "reflectance_percent": 39}, "interband_ε2": {"0.5 eV": 25, "0.75 eV": 40, "1 eV": 35, "1.25 eV": 29, "1.5 eV": 24, "2 eV": 16, "3 eV": 14, "5 eV": 11}, "colour_CIELAB": {"L*": 73, "a*": 5, "b*": 5, "C*": 7}, "sunlight_absorbed_by_an_opaque_piece_percent": 46, "daylight_through_a_10_nm_film_percent": 32, "width_of_hyperbolic_range_eV": 0.0, "absorption_of_a_small_sphere_in_water_um2_per_um3": {"400 to 700 nm": 15, "700 to 1350 nm": 5.0}, "mean_interband_ε2_from_800_to_2500_nm": 32}, "ground_state": {"method": "r²SCAN", "program": "dft", "energy_above_hull_meV_per_atom": 1, "magnetic_order": "none"}, "notes_on_the_results": {"notes": ["The free electrons' plasma energy is 3.59 eV (3.4 across c and 4.0 along c). The plasmon is given for light polarised along c, where the crystal conducts best. That polarisation's ε₁ first rises through zero at 0.49 eV, but with an ε₂ of 50 that is too damped to count as a plasmon. The lowest zero that is sharp, or has little loss, is the plasmon at 12.52 eV.", "Up to 8 eV, the mean ε₂ of the transitions between bands has local peaks of 40 at 0.8 eV and 19 at 4.0 eV. For light polarised along c, the ε₂ of the transitions between bands is already over 1 at 0.3 eV, the lowest energy that is looked at, so no onset is given. A clear window, in which it stays under 1 just above the plasmon, is looked for only where the plasmon lies under 5 eV.", "At 633 nm, by axis, ε is 1.7 + 20i across c and −2.9 + 11i along c. Depending on the polarisation, it reflects 52% across c and 50% along c, a contrast of 2 points.", "Between 0.5 and 5 eV, a small sphere of it in water absorbs with its most prominent peak at 2.36 eV, where its cross-section for each volume is 18 μm² per μm³ and ε is 0.16 + 8.1i for the polarisation that absorbs most. By 5 eV that cross-section has risen further, to 46. The sphere's plasmon needs ε₁ near −3.5 and a small ε₂.", "From 0.69 eV to 2.34 eV, ε₁ is negative for one polarisation and positive for another, and that is the widest of several such stretches. But to count as hyperbolic it has to be larger in size than ε₂ in both, and no such range is 0.05 eV wide. Within that stretch it comes nearest at 1.16 eV, where ε is 14 + 28i across c and −23 + 33i along c."]}, "run_times": {"this_property": ["r²SCAN single point with independent-particle optics (8 atoms, 507 k-points, 85 empty bands): 7.7 min on 4 vCPUs (AMD EPYC)."]}}